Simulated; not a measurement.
{"formula": "Cs2LiY(BH4)6", "space_group": "Fm-3", "property": "refractive index and optical absorption", "method": {"name": "r²SCAN by independent particles, moved to HSE06's gap, without excitons, local fields, phonons or spin–orbit coupling", "program": "dft", "known_error": "In our tests on 54 crystals with direct gaps over 1.2 eV, it missed the refractive index measured below the gap by 3% on average, while Abbe numbers were about a quarter too high, and absorption near the edge was often only half the measured."}, "notes": ["The onsets share the error of HSE06's gap. In our tests on 19 crystals other than halides to which it gave over 6 eV, HSE06 missed the measured gap, mostly an edge of absorption, by 0.65 eV on average, and was usually too narrow.", "The remaining notes are on the crystal's structure and ground state.", "The gap in r²SCAN is typically 20 to 30% too narrow, by our tests."], "structure": {"cell": {"a": 11.099}, "sites": [["Cs", "8c", 0.25, 0.25, 0.25], ["Li", "4a", 0, 0, 0], ["Y", "4b", 0.5, 0.5, 0.5], ["B", "24e", 0.2507, 0, 0], ["H", "48h", 0, 0.0911, 0.1909], ["H", "48h", 0, 0.1851, 0.4092]], "relaxed_in": "r²SCAN", "starting_structure": "a calculated one from the Materials Cloud three-dimensional crystals database, as copied in the data set Massive Atomic Diversity"}, "values": {"refractive_index_at_long_wavelengths": 1.67, "electronic_permittivity": 2.79, "refractive_index_at_589_nm": 1.69, "abbe_number": 42, "onset_of_direct_absorption_at_1_per_μm_eV": 6.29, "onset_above_band_gap_eV": 0.0, "onset_of_direct_absorption_at_10_per_μm_eV": 6.44, "direct_absorption_at_589_nm_per_μm": 0, "efficiency_of_an_ideal_solar_cell_0.5_μm_thick_by_direct_absorption_percent": 0.0}, "ground_state": {"method": "r²SCAN", "program": "dft", "energy_above_hull_meV_per_atom": 0, "magnetic_order": "none"}, "notes_on_the_results": {"notes": ["Every transition is moved up by 0.85 eV, which makes the least direct gap 6.29 eV, as in HSE06. That is also its band gap.", "The transition across r²SCAN's least direct gap, at Γ, is allowed: its Kane energy 2|p|²/m is 1.50 eV, as a mean over polarisations. Several states lie at each end, and the Kane energy is summed over those at one end.", "Up to 13 eV, the mean ε₂, smoothed, has peaks of 2.7 at 6.8 eV, 2.7 at 7.3 eV, 4.3 at 9.2 eV and 4.3 at 10.8 eV."]}, "run_times": {"this_property": ["HSE06 single point with band energies (34 atoms, 16 k-points, bands at 1 k-point): 14 s on 16 vCPUs (AMD EPYC).", "r²SCAN single point with independent-particle optics, 2 runs (34 atoms, 4×4×4 k-mesh): 9 s (1 k-point for the optics, 61 empty bands) and 87 s (88 empty bands) on 4 vCPUs (AMD EPYC).", "Together these used 10 vCPU-minutes."]}}